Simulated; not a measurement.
{"formula": "AgCuZnGeTe4", "space_group": "I-4", "property": "surface energy and work function", "of": {"face": "(1 1 0)", "terminations": ["half a plane of Te, with ZnGe at 0.11 Å beneath it as cut", "half a plane of Te, with AgCuTe2 at 2.04 Å beneath it as cut"]}, "method": {"name": "r²SCAN+rVV10 on a slab", "program": "dft", "known_error": "In our r²SCAN tests, work functions were 0.2 eV too low on average and up to 0.7 (37 faces of 16 crystals), and five elements' mean surface energies within 21% of measurement; compounds' are untested."}, "notes": ["The surface stress is rough: in our test on one face of a metal, it went from 0.8 to 1.9 N/m with the mesh and the thickness.", "The cut leaves half of one plane on each side, and a face that ends in a whole plane can have very different values.", "The cut breaks 2.9 Ag–Te (2.72 Å), 2.9 Ge–Te (2.64 Å), 2.9 Zn–Te (2.67 Å) and 1.0 Cu–Te (2.54 Å) bonds per nm², for the two new faces together.", "The slab's two sides differ, so its energy and stress are their means, and any pair of numbers is in the order of the terminations.", "The slab is bare and stoichiometric. A learned potential (PET-OMat) chose its cut and starting positions, from which r²SCAN+rVV10 relaxed it, with its middle held. A reconstruction may have been missed, and no other thickness was tried.", "The values leave out spin–orbit coupling.", "The remaining notes are on the crystal's structure and ground state.", "r²SCAN+rVV10 puts Cu's and Ag's filled d levels too high, so such a compound's gap is typically 0.6 to 1.1 eV too narrow, and can close."], "caution": "Some of these results are doubtful; see the notes after them.", "values": {"mean_surface_energy_J_per_m2": 0.55, "work_function_eV": [5.01, 5.18], "mean_tensile_surface_stress_averaged_over_directions_N_per_m": 0.5, "outer_atoms_move_out_from_slab_middle_A": [{"Te": 0.26}, {"Te": -0.58}]}, "structure": {"cell": {"a": 6.098, "c": 12.204}, "sites": [["Ag", "2a", 0, 0, 0], ["Cu", "2b", 0, 0, 0.5], ["Zn", "2c", 0, 0.5, 0.25], ["Ge", "2d", 0, 0.5, 0.75], ["Te", "8g", 0.2345, 0.2393, 0.6236]], "relaxed_in": "r²SCAN+rVV10", "starting_structure": "a calculated one from the Open Quantum Materials Database", "slab": {"atoms": 48, "thickness_A": 12.9, "surface_cell": {"a": 7.47, "b": 14.3, "gamma": 100.0}}}, "ground_state": {"method": "r²SCAN+rVV10", "program": "dft", "energy_above_hull_meV_per_atom": 25, "magnetic_order": "none"}, "notes_on_the_results": {"notes": ["Relaxing forms new Ag–Zn bonds of 2.68 Å.", "It moves Te atoms by up to 2.4 Å, so the values are of a face that has rearranged, and may no longer end as it was cut.", "Another cut of this face gives 0.49 J/m², as the mean of its two sides."]}, "run_times": {"this_property": ["The learned potential PET-OMat, first guess at the structure, which DFT may not use (8 atoms): 14 s on 4 vCPUs (AMD EPYC).", "The learned potential PET-OMat, screening and relaxations of candidate slabs, 4 runs (at most 112 atoms): from 52 s (1 face) to 7.0 min (14 faces) on 16 vCPUs (AMD EPYC), summing to 11 min.", "r²SCAN+rVV10 relaxation in a fixed cell, 7 runs (cell with vacuum): from 91 s (24 atoms, 25 k-points, 5 steps) to 7.3 min (48 atoms, 20 k-points, 10 steps) on 16 vCPUs (AMD EPYC), summing to 27 min.", "r²SCAN+rVV10 single point, 12 runs: from 57 s (8 atoms, 1,024 k-points) to 4.3 min (48 atoms, 40 k-points, cell with vacuum) on 16 vCPUs (AMD EPYC), summing to 31 min.", "r²SCAN+rVV10 single point with band energies, 4 runs (cell with vacuum): from 2.9 min (24 atoms, 72 k-points, bands at 20 k-points) to 7.4 min (48 atoms, 45 k-points, bands at 17 k-points) on 16 vCPUs (AMD EPYC), summing to 21 min.", "Together these used 24 vCPU-hours.", "These runs were for 7 cuts of its faces together."]}}